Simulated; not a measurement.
{"series": "A free film of polar orthorhombic (Pca2₁) HfO2 with (101) faces, 8 layers of cations thick, at -1.5% biaxial strain", "what_changes": "what cancels the polarisation's bound charge", "about": "These values are gathered from the members' own records, and the series may have further members that aren't given here. A pair of members is compared in the methods that have both. The methods disagree on it if two put it in opposite orders, each by more than any stated margin, and it's otherwise too close to tell if one is within that margin. Signs are counted likewise. A percentage is null where the mean size is within the margin. Agreement between methods doesn't show that they're right.", "quantities": [{"quantity": "the film's gap, in eV", "methods_and_checks": [{"for": ["nothing"], "about": "Single points, in VASP unless another code is named, on r²SCAN+rVV10 structures that the learned potential PET-MAD searched, at 0 K with static nuclei. One-shot HSE06 is HSE06's energy and levels on r²SCAN+rVV10's orbitals, without self-consistency. The crystals' ionisation energies in HSE06, one-shot or self-consistent, against 9 from photoemission on oxides and GaN: 7% off on average (our mark is 10%), and 3 are too large in size; the changes between them are 71% off (mark 50%), and 24 of 27 go the right way. This missed our marks. A search with twice the effort, from another seed, found a lower form, by over 0.02 J/m², in 0 of 40 bare films that keep their phase. The largest gain was 0.00 J/m², or 0% of their mean surface energy. The records give the forms so found, but a film with no such start may have missed as much. One-shot gaps are wider than self-consistent ones by 10% in TiO2, 32% in CeO2, and within 5% of them in our other compounds that had both."}, {"for": ["1 × (OH⁻ added on the polarisation's positive face and H⁺ added on its negative one)"], "about": "Single points, in VASP unless another code is named, on r²SCAN+rVV10 structures that the learned potential PET-MAD searched, at 0 K with static nuclei. One-shot HSE06 is HSE06's energy and levels on r²SCAN+rVV10's orbitals, without self-consistency. The crystals' ionisation energies in HSE06, one-shot or self-consistent, against 9 from photoemission on oxides and GaN: 7% off on average (our mark is 10%), and 3 are too large in size; the changes between them are 71% off (mark 50%), and 24 of 27 go the right way. This missed our marks. A search with twice the effort, from another seed, found a lower form, by over 0.02 J/m², in 3 of 34 films with an ending or moved ions that keep their phase. The largest gain was 0.09 J/m², or 8% of their mean surface energy. The records give the forms so found, but a film with no such start may have missed as much. With hydrogen on the faces, the levels depend on which of several nearly tied arrangements is lowest. In 33 of our first 94 watered films with several forms, those within 0.1 eV of each other differed by over 0.5 eV in the vacuum's step, and by up to 1.9 eV, or 30% of an ionisation energy. One-shot gaps are wider than self-consistent ones by 10% in TiO2, 32% in CeO2, and within 5% of them in our other compounds that had both."}], "members": [{"member": "nothing", "note": "A film that we count as having left this phase is 0.10 J/m² lower in r²SCAN+rVV10. Its faces have over 11 μC/cm² of uncancelled charge. Any faces with which it leaves its phase are passed over, so its faces needn't be those that it has at other thicknesses.", "r²SCAN+rVV10": 2.3, "one-shot HSE06": 3.31, "HSE06": 3.07}, {"member": "1 × (OH⁻ added on the polarisation's positive face and H⁺ added on its negative one)", "note": "The bare film that its change counts from is only metastable, 0.10 J/m² over one that has left the phase, in r²SCAN+rVV10.", "r²SCAN+rVV10": 4.41, "one-shot HSE06": 5.45, "HSE06": 5.31}], "agreement": {"margin": 0.05, "all methods": {"on_each_member's_sign": {"agree": 2, "disagree": 0}, "on_each_pair's_order": {"agree": 1, "disagree": 0}}, "one-shot HSE06 against r²SCAN+rVV10": {"on_each_member's_sign": {"agree": 2, "disagree": 0}, "on_each_pair's_order": {"agree": 1, "disagree": 0}, "mean_difference": 1.03, "mean_absolute_difference_as_percent_of_the_mean_size": 30.6, "mean_absolute_difference_in_changes_between_members_as_percent_of_their_mean_size": 1.4}, "HSE06 against r²SCAN+rVV10": {"on_each_member's_sign": {"agree": 2, "disagree": 0}, "on_each_pair's_order": {"agree": 1, "disagree": 0}, "mean_difference": 0.835, "mean_absolute_difference_as_percent_of_the_mean_size": 24.9, "mean_absolute_difference_in_changes_between_members_as_percent_of_their_mean_size": 6.2}}}, {"quantity": "the vacuum's level beside the polarisation's negative face, over that beside its positive one, in eV", "methods_and_checks": [{"for": ["nothing"], "about": "Single points, in VASP unless another code is named, on r²SCAN+rVV10 structures that the learned potential PET-MAD searched, at 0 K with static nuclei. One-shot HSE06 is HSE06's energy and levels on r²SCAN+rVV10's orbitals, without self-consistency. It hasn't been checked against measurements. A search with twice the effort, from another seed, found a lower form, by over 0.02 J/m², in 0 of 40 bare films that keep their phase. The largest gain was 0.00 J/m², or 0% of their mean surface energy. The records give the forms so found, but a film with no such start may have missed as much."}, {"for": ["1 × (OH⁻ added on the polarisation's positive face and H⁺ added on its negative one)"], "about": "Single points, in VASP unless another code is named, on r²SCAN+rVV10 structures that the learned potential PET-MAD searched, at 0 K with static nuclei. One-shot HSE06 is HSE06's energy and levels on r²SCAN+rVV10's orbitals, without self-consistency. It hasn't been checked against measurements. A search with twice the effort, from another seed, found a lower form, by over 0.02 J/m², in 3 of 34 films with an ending or moved ions that keep their phase. The largest gain was 0.09 J/m², or 8% of their mean surface energy. The records give the forms so found, but a film with no such start may have missed as much. With hydrogen on the faces, the levels depend on which of several nearly tied arrangements is lowest. In 33 of our first 94 watered films with several forms, those within 0.1 eV of each other differed by over 0.5 eV in the vacuum's step, and by up to 1.9 eV, or 30% of an ionisation energy."}], "members": [{"member": "nothing", "note": "A film that we count as having left this phase is 0.10 J/m² lower in r²SCAN+rVV10. Its faces have over 11 μC/cm² of uncancelled charge. Any faces with which it leaves its phase are passed over, so its faces needn't be those that it has at other thicknesses.", "r²SCAN+rVV10": 2.87, "r²SCAN": 2.88, "PBEsol": 2.62, "LDA": 2.61}, {"member": "1 × (OH⁻ added on the polarisation's positive face and H⁺ added on its negative one)", "note": "The bare film that its change counts from is only metastable, 0.10 J/m² over one that has left the phase, in r²SCAN+rVV10.", "r²SCAN+rVV10": -0.12, "r²SCAN": -0.12, "PBEsol": -0.1, "LDA": -0.06}], "agreement": {"margin": 0.05, "all methods": {"on_each_member's_sign": {"agree": 2, "disagree": 0}, "on_each_pair's_order": {"agree": 1, "disagree": 0}}, "r²SCAN against r²SCAN+rVV10": {"on_each_member's_sign": {"agree": 2, "disagree": 0}, "on_each_pair's_order": {"agree": 1, "disagree": 0}, "mean_difference": 0.005, "mean_absolute_difference_as_percent_of_the_mean_size": 0.3, "mean_absolute_difference_in_changes_between_members_as_percent_of_their_mean_size": 0.3}, "PBEsol against r²SCAN+rVV10": {"on_each_member's_sign": {"agree": 2, "disagree": 0}, "on_each_pair's_order": {"agree": 1, "disagree": 0}, "mean_difference": -0.115, "mean_absolute_difference_as_percent_of_the_mean_size": 9.0, "mean_absolute_difference_in_changes_between_members_as_percent_of_their_mean_size": 9.0}, "LDA against r²SCAN+rVV10": {"on_each_member's_sign": {"agree": 2, "disagree": 0}, "on_each_pair's_order": {"agree": 1, "disagree": 0}, "mean_difference": -0.1, "mean_absolute_difference_as_percent_of_the_mean_size": 10.7, "mean_absolute_difference_in_changes_between_members_as_percent_of_their_mean_size": 10.7}}}, {"quantity": "the polar shift in the film's middle, as a percentage of the crystal's", "methods_and_checks": [{"for": ["nothing"], "about": "Single points, in VASP unless another code is named, on r²SCAN+rVV10 structures that the learned potential PET-MAD searched, at 0 K with static nuclei. One-shot HSE06 is HSE06's energy and levels on r²SCAN+rVV10's orbitals, without self-consistency. It hasn't been checked against measurements. A search with twice the effort, from another seed, found a lower form, by over 0.02 J/m², in 0 of 40 bare films that keep their phase. The largest gain was 0.00 J/m², or 0% of their mean surface energy. The records give the forms so found, but a film with no such start may have missed as much."}, {"for": ["1 × (OH⁻ added on the polarisation's positive face and H⁺ added on its negative one)"], "about": "Single points, in VASP unless another code is named, on r²SCAN+rVV10 structures that the learned potential PET-MAD searched, at 0 K with static nuclei. One-shot HSE06 is HSE06's energy and levels on r²SCAN+rVV10's orbitals, without self-consistency. It hasn't been checked against measurements. A search with twice the effort, from another seed, found a lower form, by over 0.02 J/m², in 3 of 34 films with an ending or moved ions that keep their phase. The largest gain was 0.09 J/m², or 8% of their mean surface energy. The records give the forms so found, but a film with no such start may have missed as much. With hydrogen on the faces, the levels depend on which of several nearly tied arrangements is lowest. In 33 of our first 94 watered films with several forms, those within 0.1 eV of each other differed by over 0.5 eV in the vacuum's step, and by up to 1.9 eV, or 30% of an ionisation energy."}], "members": [{"member": "nothing", "note": "A film that we count as having left this phase is 0.10 J/m² lower in r²SCAN+rVV10. Its faces have over 11 μC/cm² of uncancelled charge. Any faces with which it leaves its phase are passed over, so its faces needn't be those that it has at other thicknesses.", "r²SCAN+rVV10": 63.0}, {"member": "1 × (OH⁻ added on the polarisation's positive face and H⁺ added on its negative one)", "note": "The bare film that its change counts from is only metastable, 0.10 J/m² over one that has left the phase, in r²SCAN+rVV10.", "r²SCAN+rVV10": 111.0}]}]}